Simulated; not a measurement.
{"formula": "Cd2ZnTe3", "space_group": "Cc", "property": "point defect", "of": {"defect": "Te on Cd's site", "site": ["Cd", "4a", 0.0022, 0.2542, 0.4994]}, "method": {"name": "r²SCAN+rVV10 supercell at one k-point, searched from several starting structures in PBEsol, corrected for its size, and set against HSE06's band edges", "program": "VASP 6.6.1, with our DFT code for the band edges and the permittivity, and pydefect 0.10.1 for the correction", "known_error": "This sort of defect wasn't checked systematically, but donors' levels deeper than 0.1 eV were 0.4 eV from measured ones on average, and anion vacancies' 0.6 eV; formation energies were 0.5 eV off for Schottky and Frenkel pairs, nearly all in halides, and a like calculation of neutral oxygen vacancies was 0.8 eV off."}, "notes": ["Charges from +4 to −2 were calculated, in a supercell of 48 atoms whose images lie 11.9 Å apart. There, at one mean-value k-point, away from Γ, VASP relaxed 30 defect structures with PBEsol, and then, with r²SCAN+rVV10, the best at each charge that the defect held. A relaxation stops, often at its first step in the second functional, once it is predicted to gain under 4 meV more in the first or 8 meV in the second, and that gain is counted. One that runs out of steps may have up to 50 meV left. The size correction (after Kumagai and Oba) uses a static permittivity of 10.5 to 10.6 by axis. Of two sites it is on the one that is lowest at a charge of +4, by 0.02 eV in PBEsol. Its other charges were started only there, and on another site its levels may differ.", "The remaining notes are on the crystal's structure and ground state.", "The gap in r²SCAN+rVV10 is typically 20 to 30% too narrow, by our tests.", "With spin–orbit coupling a gap in r²SCAN+rVV10 is usually too narrow, so it needn't be nearer the real one than the gap without."], "caution": "Some of these results are doubtful; see the notes after them.", "values": {"host_band_gap_eV": 1.76, "stable_charges": [2, 1, 0, -1, -2], "transition_levels": [{"charges": "+2/+1", "above_valence_band_eV": 0.13, "below_conduction_band_eV": 1.63}, {"charges": "+1/0", "above_valence_band_eV": 0.49, "below_conduction_band_eV": 1.27}, {"charges": "0/-1", "above_valence_band_eV": 1.39, "below_conduction_band_eV": 0.37}, {"charges": "-1/-2", "above_valence_band_eV": 1.42, "below_conduction_band_eV": 0.34}], "formation_energy_with_fermi_level_at_valence_band_top_eV": {"+2": 1.04, "+1": 1.17, "0": 1.67, "-1": 3.06, "-2": 4.48}, "formation_energy_with_fermi_level_in_mid_gap_eV": 1.67, "growth_for_these_energies": {"favours_the_defect": "most", "chemical_potentials_from_elements_at_0_K_eV": {"Te": 0.0, "Cd": -1.03}, "in_equilibrium_with": ["elemental Te", "solid CdTe from the Materials Project"]}, "opposite_growth": {"chemical_potentials_from_elements_at_0_K_eV": {"Te": -1.03, "Cd": 0.0}, "in_equilibrium_with": ["elemental Cd", "solid CdTe from the Materials Project"], "adds_to_formation_energy_eV": 2.07}, "unpaired_electrons": {"+2": 0, "+1": 1, "0": 0, "-1": 1, "-2": 0}, "capture_of_a_carrier": {"charge_before": 1, "captures": "electron", "zero_phonon_line_eV": 1.27, "relaxation_energy_eV": 0.41, "mean_phonon_energy_meV": 14, "huang_rhys_factor": 28.6, "classical_barrier_to_nonradiative_capture_eV": 0.46, "emission_peak_if_radiative_eV": 0.87, "emission_width_at_300_K_eV": 0.34}}, "structure": {"cell": {"a": 7.791, "b": 13.542, "c": 7.771, "beta": 109.16}, "sites": [["Cd", "4a", 0, 0.0845, 0], ["Cd", "4a", 0.0022, 0.2542, 0.4994], ["Zn", "4a", 0.0006, 0.4203, 0.9987], ["Te", "4a", 0.1166, 0.4253, 0.3602], ["Te", "4a", 0.1208, 0.2601, 0.8823], ["Te", "4a", 0.1423, 0.0843, 0.3832]], "relaxed_in": "r²SCAN+rVV10", "starting_structure": "a calculated one from the Alexandria database"}, "ground_state": {"method": "r²SCAN+rVV10", "program": "our DFT code", "energy_above_hull_meV_per_atom": 4, "magnetic_order": "none"}, "notes_on_the_results": {"notes": ["Aligned by the mean electrostatic potential, HSE06's valence-band top lies 0.23 eV below r²SCAN+rVV10's, and its conduction-band bottom 0.20 eV above r²SCAN+rVV10's, whose gap is 1.33 eV with the supercell's settings. These values leave out spin–orbit coupling, which narrows the ground state's gap by 0.26 eV. Unless it is said below, a deep level stays put while those edges move, so its depth changes by that edge's shift.", "At a charge of +2, it has 4 Te at 2.96 to 2.99 Å, where Cd had 4 Te at 2.82 Å. At a charge of +1, with one unpaired electron and 82% of the atoms' spin on two Te, it has 4 Te at 2.91 to 3.43 Å, where Cd had 4 Te at 2.82 Å, and lies 0.7 Å off the site. At a charge of 0, it has 3 Te at 2.90 to 2.95 Å, where Cd had 4 Te at 2.82 Å (of which 1 Te is now 3.71 Å away), and lies 1.1 Å off the site. At a charge of −1, with one unpaired electron and 52% of the atoms' spin on one Te, it has 3 Te at 2.81 to 3.31 Å and 1 Cd at 3.04 Å, where Cd had 4 Te at 2.82 Å (of which 1 Te is now 3.72 Å away), and lies 1.4 Å off the site, and one Te atom has moved 1.0 Å away from the defect's site. At a charge of −2, it has 2 Te at 2.85 to 3.10 Å and 2 Cd at 2.89 to 3.06 Å, where Cd had 4 Te at 2.82 Å (of which 2 Te are now 3.75 to 3.82 Å away), and lies 1.7 Å off the site, and one Te atom has moved 1.4 Å away from the defect's site.", "These energies put the crystal 4 meV per atom above its competing phases of other formulas, which is within the functional's error, so it is taken as level with them, which narrows the chemical potentials' range or fixes them.", "At a charge of +1 the defect can capture an electron from the conduction-band bottom, which frees 1.27 eV. The atoms then move, by 5.4 amu^½ Å in mass-weighted distance, and give 0.41 eV to phonons, so the emission peaks at 0.87 eV. Of that relaxation, 0.06 eV is the correction for the cell's size, mostly for the ions' polarisation beyond it. The motion and its forces are only those within the cell. By the forces that set off that motion, the phonons' mean energy is 14 meV, and so the Huang–Rhys factor is 29. That makes the band 0.18 eV wide at half its height in the cold, and 0.34 eV at 300 K. The two states' parabolas cross 0.46 eV up, which is the classical barrier to capture without light. Any error in HSE06's gap passes into these energies. Stiff modes rule the phonons' mean energy, so the Huang–Rhys factor is a lower bound. In our tests in GaN, this method's emission peaks were 0.15 to 0.9 eV too low.", "That near the valence-band top, and at so high a charge, (+2/+1) may not lie in the gap at all, given the error of the correction for the cell's size.", "The level (+2/+1) lies inside r²SCAN's own valence band, and would leave the gap if it moved with that edge to HSE06's. The charge −1 is stable by only 0.01 eV, which is within this method's error, so it may not be stable at all. Only the nearest neighbours are listed, so longer bonds may be left out."]}, "run_times": {"this_property": ["Our DFT code, r²SCAN single point, 2 runs (12 atoms): 16 s (3×3×3 k-mesh) and 49 s (108 k-points) on 4 vCPUs (AMD EPYC).", "Our DFT code, r²SCAN single point with band energies (12 atoms, 3×3×3 k-mesh, bands at 80 k-points): 20 s on 16 vCPUs (AMD EPYC).", "Our DFT code, r²SCAN single point with band energies, 2 runs (12 atoms): 19 s (3×3×3 k-mesh, bands at 5 k-points) and 30 s (60 k-points, bands at 4 k-points) on 4 vCPUs.", "Our DFT code, HSE06 single point (12 atoms, 36 k-points): 2.8 min on 16 vCPUs (AMD EPYC).", "Our DFT code, r²SCAN DFPT Γ-point phonons, permittivity and Born charges with their ground state (12 atoms, 4×4×4 k-mesh, 6×6×6 k-mesh for the density and further k-points of its own for the field's response): 3.5 min on 16 vCPUs (AMD EPYC).", "pydefect, finite-size charge corrections, 29 runs: 2 to 4 s each on 4 vCPUs (AMD EPYC), summing to 73 s.", "Its runs, timed or not, include those on the perfect crystal, and any on an element, but not those behind its hull of competing phases."]}}